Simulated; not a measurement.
{"formula": "RuRhPdPt", "space_group": "P4mm", "property": "Mössbauer parameters", "of": {"nucleus": "99Ru"}, "method": {"name": "r²SCAN", "program": "dft", "known_error": "In our tests its isomer shifts missed 11 measured ones by 0.06 mm/s on average, of a range of 1.9."}, "notes": ["The parameters are for atoms at rest. Velocities are for the γ ray of 89.4 keV. The coupling is eQVzz, for the excited level's tabulated quadrupole moment Q of +231 mb (Stone, IAEA, INDC(NDS)-0833, 2021).", "The isomer shift is against Ru metal, from the density at the nucleus by a straight line that is fitted to the measured shifts of 11 sites. Four of those are complex ions, which we calculated in salts of our own choice. We haven't compared this nucleus's calculated couplings with measured ones.", "Spin–orbit coupling is left out, which can move the gradients at and beside Pt. In our tests it moved some heavy elements' by next to nothing, and Bi's in Bi₂Se₃ by over half."], "structure": {"cell": {"a": 2.713, "c": 7.792}, "sites": [["Ru", "1a", 0, 0, 0], ["Rh", "1b", 0.5, 0.5, 0.2273], ["Pd", "1a", 0, 0, 0.4857], ["Pt", "1b", 0.5, 0.5, 0.7521]], "relaxed_in": "r²SCAN", "starting_structure": "a calculated one from the Alexandria database"}, "values": {"sites": {"Ru": {"isomer_shift_mm_per_s": -0.11, "quadrupole_coupling_mm_per_s": -0.12, "Vzz_1e21_V_per_m2": -1.56, "asymmetry": 0, "Vzz_axis": "along c"}}}, "ground_state": {"method": "r²SCAN", "program": "dft", "energy_above_hull_meV_per_atom": 15, "magnetic_order": "none"}, "notes_on_the_results": {"notes": ["By Löwdin's projections, Ru's d orbitals hold 7.15 electrons, and dxy + dx²−y² − (dxz + dyz)/2 − dz² is 0.00, with z along the axis of Vzz. These counts move charge from anions to cations, so they compare only between sites with like neighbours, and to about 0.03 electron. A positive imbalance makes Vzz more positive, but uneven p orbitals, which aren't counted, often outweigh it."]}, "run_times": {"this_property": ["r²SCAN single point with electric field gradients (4 atoms, 16,820 k-points): 24 s on 16 vCPUs (AMD EPYC).", "r²SCAN single point with electric field gradients (4 atoms, 6,776 k-points): 45 s on 4 vCPUs (AMD EPYC).", "r²SCAN single point (4 atoms, 3,468 k-points): 32 s on 4 vCPUs (AMD EPYC).", "Together these used 12 vCPU-minutes."]}}